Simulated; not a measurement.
{"fragment": "NbF5", "formula": "NbF5", "face": "NbSi₂(10-12)", "about": "Part of a network of reactions for the thermal atomic layer deposition of NbSi2 on itself. The slab was cut from the crystal at rev-vdW-DF2's lattice (a = 4.810, c = 6.607 Å), and is 7.6 Å thick, with its lowest 52% of atoms held and Si outermost. In rev-vdW-DF2 it had the lowest surface energy, by only 1 to 3%, of 24 endings of 6 low-index faces that aren't polar, each in its smallest cell, at chemical potentials midway between those of the film's equilibria with its two neighbouring solids. In rev-vdW-DF2's tests of this slab with Cl, CO and an adatom, a finer k-mesh than the energies' moved an energy of adsorption by up to 0.006 eV (0.5%), a wider cell (where the site was the same) by 0.01 eV (1.0%), and more held layers by 0.03 eV (2.5%), where the percentages are of those energies' mean size.", "method": "Plane-wave PAW DFT. rev-vdW-DF2 made the structures and vibrations, from starts that learned potentials proposed, and r²SCAN+rVV10, optB88-vdW and RPBE are single points on those structures. optB88-vdW is close kin to rev-vdW-DF2, so their agreement shows little, and RPBE has no dispersion, so it binds large fragments too weakly. A star marks what is adsorbed. Each fragment is alone in its cell on a clean face, where a film that grows is crowded and rough. Energies are electronic, with no zero-point energy unless they say so. The slab is Nb27Si60, with its lowest 45 atoms held, in a cell of 1.53 nm² by 25 Å, with a dipole correction. Its k-mesh is 2×2 shifted for structures and 3×3 shifted for energies, which are extrapolated from a Gaussian smearing of 0.2 eV. Each energy had a search for lower electronic states. rev-vdW-DF2's also tested for a magnet, and the other methods have spin only where it found one. Free molecules and solids were relaxed in rev-vdW-DF2 too, in cells and meshes of their own, and each method has one cutoff for them and the slab. Atoms count as bonded within 1.22 times the sum of their covalent radii plus 0.1 Å, and hollows of different stacking aren't told apart. Wavenumbers are with the slab held still, so by the reduced mass the stretch of a bond to one of its atoms is too low, by up to about half where that atom is much the lighter.", "search": "The learned potential PET-MAD relaxed 112 starts, which were made by bringing the free molecule down onto the face, and as that could put its centre on the slab, 72 more that were docked. It then tried 96 changes to the lowest. Another learned potential relaxed 144 more starts. DFT relaxed 5 of the proposed structures.", "known_errors": ["Against 9 binding energies of H, O and small molecules on Ru, Rh and Ir, derived from measurements, the mean absolute error was 0.33 eV (29% of the mean size) in rev-vdW-DF2, 0.49 (43%) in r²SCAN+rVV10, 0.33 (29%) in optB88-vdW and 0.29 (25%) in RPBE. In rev-vdW-DF2, all of them were too strong. RPBE's error is mostly that of NH₃ and two alkanes, which it binds too weakly or not at all. In rev-vdW-DF2, 7 differences between them of over 0.2 eV (0.61 on average) were 25% off, and 100% had the right sign. So rev-vdW-DF2 missed our pass mark (0.2 eV and 25%, with differences under 50% off and 85% right in sign). Trends between faces are barely tested. No measured case had a halogen, a precursor or a large ligand, or was on Mo or a compound.", "In all 26 whole reactions that were checked against tabulated enthalpies (of metal halides, carbonyls and RuO₄), all four methods put the way from the gaseous precursor to the film too far uphill, by a mean 1.6 to 1.9 eV a molecule (47% to 57% of the mean size). Their spread doesn't show this error, and how it's shared among the steps is unknown.", "A random 75 early fragments were searched again, about three times as hard and from another seed. In rev-vdW-DF2 that found a state over 0.1 eV lower (3% of a mean formation energy) in 6 of them, by at most 0.8 eV. The larger ones among them had had about 50 to 65 starts on PET-MAD, where later ones have 112."], "adsorption_energy_eV": {"reaction": "NbF5(g) → NbF5*", "rev-vdW-DF2": -0.71, "r²SCAN+rVV10": -1.01, "optB88-vdW": -0.78, "RPBE": 0.67, "range": "1.68 eV, 212% of their mean size (0.30 eV without RPBE)", "signs": "differ, but only by RPBE's"}, "formation_energy_eV": {"reaction": "Nb(solid) + 5 HF(g) → NbF5* + 2.5 H2(g)", "rev-vdW-DF2": -5.41, "r²SCAN+rVV10": -6.0, "optB88-vdW": -5.87, "RPBE": -3.98, "range": "2.02 eV, 38% of their mean size (0.59 eV without RPBE)", "signs": "agree"}, "desorption": {"about": "Whole, by detailed balance with an ideal gas, assuming that every collision sticks with no barrier, on 15 sites a nm². It may react sooner. The adsorbate's atoms vibrate harmonically on a rigid slab, with imaginary modes and those under 50 cm⁻¹ raised to that, which understates the entropy of what is loosely bound.", "°C": [200, 300, 400], "rev-vdW-DF2_zero_point_change_on_adsorbing_eV": -0.0, "free_energy_of_adsorption_at_10_Pa_eV": {"rev-vdW-DF2": [0.64, 0.92, 1.18], "r²SCAN+rVV10": [0.34, 0.61, 0.88], "optB88-vdW": [0.57, 0.84, 1.11]}, "log10_rate_constant_per_s": {"rev-vdW-DF2": [10.6, 11.8, 12.6], "r²SCAN+rVV10": [7.4, 9.1, 10.3], "optB88-vdW": [9.8, 11.1, 12.0], "range": [3.2, 2.7, 2.3]}, "unbound_at_this_structure_or_too_weakly_bound_for_a_rate_in": ["RPBE"]}, "in_rev-vdW-DF2": {"bonded": "Nb to 2 Nb and 3 Si; F to 1 Si (×3); F to 1 Nb", "bonds_to_the_slab_Å": {"Nb1–Si(s)": [2.7, 3.07, 3.12], "Nb1–Nb(s)": [2.92, 3.33], "F2–Si(s)": [1.71], "F4–Si(s)": [1.81], "F5–Si(s)": [1.75], "F6–Nb(s)": [2.29]}, "own_bonds_Å": {"Nb1–F2": 2.4, "Nb1–F3": 1.89, "Nb1–F4": 2.18, "Nb1–F5": 2.35, "Nb1–F6": 1.99}, "bader_charge_e": -2.0, "bader_charges_e": {"Nb1": 1.84, "F2": -0.86, "F3": -0.61, "F4": -0.82, "F5": -0.84, "F6": -0.7}, "work_function_eV": {"clean": 4.98, "with_it": 5.13}, "d_band_centre_of_the_bonded_atoms_when_clean_eV": 0.6, "largest_move_of_a_slab_atom_Å": 0.24, "wavenumbers_cm-1": "74 95 105 115 131 144 168 194 214 225 282 308 344 384 426 473 482 611", "poses_and_their_eV_above_it_on_the_structures_mesh": [["Nb to 2 Nb and 3 Si; F to 1 Si (×3); F to 1 Nb", 0.0], ["Nb to 2 Nb and 3 Si; F to 1 Si (×2); F to 1 Nb", 0.09], ["Nb to 3 Nb and 3 Si; F to 1 Si; F to 1 Nb (×3)", 0.2], ["Nb to 2 Nb and 3 Si; F to 1 Si (×2); F to 1 Nb (×2)", 0.33]], "structure_Å": "Nb1 0.00 0.00 1.08; F2 2.20 0.95 1.15; F3 -0.07 1.43 2.31; F4 -2.09 0.12 1.69; F5 -0.82 -2.19 1.24; F6 1.47 -1.34 1.09; Nb(s) -1.08 -0.40 -1.61; Nb(s) 1.92 -1.59 -1.14; Si(s) -0.13 2.06 -0.66; Si(s) -0.52 -2.69 -0.41; Si(s) -2.85 0.66 0.14; Si(s) 2.87 1.03 -0.43"}, "run_times": ["a search for a fragment's poses with the learned potential PET-MAD (93 atoms): 901 s on 16 vCPUs (AMD EPYC).", "relaxations with a learned potential, and not DFT (93 atoms): 16 s on one shared H100.", "rev-vdW-DF2 relaxation of a slab, 6 runs (87 to 93 atoms): 33 to 205 s each on 16 vCPUs (AMD EPYC).", "rev-vdW-DF2 single point on a slab, with a search for lower electronic states, 4 runs (87 to 93 atoms): 16 to 258 s each on 16 vCPUs (AMD EPYC).", "r²SCAN+rVV10 single point on a slab, with a search for lower electronic states, 2 runs (87 to 93 atoms): 89 to 170 s each on 16 vCPUs (AMD EPYC).", "optB88-vdW single point on a slab, with a search for lower electronic states, 2 runs (87 to 93 atoms): 48 to 72 s each on 16 vCPUs (AMD EPYC).", "RPBE single point on a slab, with a search for lower electronic states, 2 runs (87 to 93 atoms): 24 to 44 s each on 16 vCPUs (AMD EPYC).", "rev-vdW-DF2 force constants of an adsorbate by finite differences in the DFT code (93 atoms): 398 s on 16 vCPUs (AMD EPYC)."]}